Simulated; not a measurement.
{"formula": "Al2GeO4", "space_group": "Ama2", "property": "Pockels effect", "method": {"name": "r²SCAN perturbation theory for χ⁽²⁾, the Raman tensors, the Born charges and the vibrations at Γ, in a clamped cell at 0 K and at low optical frequency", "program": "The DFT code, with our own scripts for combining those by Veithen, Gonze and Ghosez's formula", "known_error": "In our tests on ten bulk crystals with gaps over 1.5 eV in r²SCAN, a main entry was typically 16% from the measured one and 0.6 to 1.3 times it, but three or four times off against films of AlN and GaN, and other entries were rougher."}, "notes": ["r is in Voigt's notation, with x, y and z along a, b and c. Symmetry gives the entries that aren't listed, and all change sign in the inverted crystal.", "Each largest value is over all polarisations of the light and directions of the field. The field's sense, which isn't given, is the one that makes r positive, and its parts' signs follow that.", "A field E changes the refractive index n by −n³rE/2.", "The remaining notes are on the crystal's structure and ground state.", "The gap in r²SCAN is typically 20 to 30% too narrow, by our tests."], "values": {"largest_r_pm_per_V": 2.99, "largest_n3r_pm_per_V": 17.2, "largest_n3r_over_the_permittivity_along_the_field_pm_per_V": 1.99, "of_the_largest_r": {"light_polarised": "at θ = 51° from z and φ = 0° from x", "field": "at θ = 49° from z and φ = 0° from x", "electrons_part_pm_per_V": 0.51, "ions_part_pm_per_V": 2.49, "clamped_permittivity_along_the_field": 8.66, "vibrations_that_give_most": [{"frequency_cm-1": 177, "part_pm_per_V": 1.19, "kinetic_energy": "60% on O and 35% on Ge"}, {"frequency_cm-1": 137, "part_pm_per_V": 0.8, "kinetic_energy": "68% on Ge and 30% on O"}]}, "r_pm_per_V": {"r13": 2.4, "r51": 2.3, "r23": 1.79, "r33": 1.34, "r42": 0.97}, "electrons_parts_pm_per_V": {"r13": 0.24, "r51": 0.23, "r23": 0.24, "r33": 0.94, "r42": 0.21}, "ions_parts_pm_per_V": {"r13": 2.16, "r51": 2.07, "r23": 1.55, "r33": 0.4, "r42": 0.76}, "refractive_indices_for_light_polarised": {"along a": 1.773, "along b": 1.703, "along c": 1.816}}, "structure": {"cell": {"a": 8.102, "b": 9.571, "c": 4.963}, "sites": [["Al", "8c", 0.0522, 0.1677, 0], ["Ge", "4b", 0.25, 0.0825, 0.4914], ["O", "4a", 0, 0, 0.0708], ["O", "4b", 0.25, 0.1882, 0.1622], ["O", "8c", 0.0763, 0.2042, 0.6511]], "relaxed_in": "r²SCAN", "starting_structure": "a guess, made by putting other elements into another crystal's structure, and relaxing or resizing it with learned potentials"}, "ground_state": {"method": "r²SCAN", "program": "dft", "energy_above_hull_meV_per_atom": 139, "magnetic_order": "none"}, "notes_on_the_results": {"notes": ["The electrons' response keeps r²SCAN's own gap, which is about 4.6 eV on its k-mesh, though a mesh can miss the band edges. The cell is clamped, as above its acoustic resonances, so the part that a piezoelectric strain adds is left out.", "The product n³r is largest for about the same light and field as r.", "The ratio of n³r to the clamped permittivity along the field is largest for about the same light and field as r."]}, "run_times": {"this_property": ["r²SCAN DFPT Raman tensors and χ⁽²⁾ with their ground state (14 atoms, 32 k-points, 75-point k-mesh for the density and further k-points of its own for the field's response): 35 s on 16 vCPUs (AMD EPYC).", "r²SCAN DFPT Γ-point phonons, permittivity and Born charges with their ground state (14 atoms, 48 k-points, further k-points of its own for the field's response): 27 s on 16 vCPUs (AMD EPYC).", "Together these used 17 vCPU-minutes."]}}